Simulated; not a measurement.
{"formula": "Ba2RhZn3Ge4", "space_group": "P-4m2", "property": "orbital make-up of the electronic states", "method": {"name": "r²SCAN, with Löwdin's projections of the states", "program": "our DFT code", "known_error": "In our tests on 61 crystals, our DFT code and VASP agreed within 0.05 eV on a centre and 1 point on a share nine times in ten, but another choice of orbitals often changes a share by 10 to 60% of itself, and typically moves a centre by 0.1 eV, or by 0.3 for an early metal's d and 0.7 for a metal's p."}, "notes": ["Our DFT code projects the states on free atoms' orbitals, made orthogonal by Löwdin's method, and our own script averages over energy, so counts and shares are approximate.", "A shell's centre is the mean energy of the middle 80% of its filled states, over all its element's atoms, and its marks are the means around their 10% and 90% points. Its count includes its share of the bonds, so a formally empty shell has one too.", "In our tests against measurement (in arXiv:1505.05245 and arXiv:2007.11150), r²SCAN put the d states of Zn and Cd 1.6 to 3.2 eV too high.", "Energies are from the Fermi level, and states are counted down to −12 eV, or −17 for Ba 5p, Zn 3d, Ge 4s and Ge 4p. A shell may have gaps between its marks, so its centre is a mean and needn't be a level. Weight in a distant band can pull a mark far out, and the centre too.", "Densities of states are of both spins, and are converged to about 5%, except beside narrow peaks and in dips. Those at the Fermi level are averaged over about 0.1 eV, so beside a steep edge they take in its tail.", "The rest of the states lies in shells that aren't named, such as most elements' outer s, or in no orbital, as between the atoms. Most metals' empty p shells aren't projected on, so their neighbours' counts and shares take in part of that weight.", "The empty d shell of Ba is projected on for the shares, and not for the counts.", "The d shell of Ba is wide enough to take in part of the neighbours' states, so its weight at the Fermi level can be too high.", "These states are calculated without spin–orbit coupling, which would split Ba 5p."], "values": {"filled_shells": {"Ba 5p": {"electrons_per_atom": 6.0, "centre_eV": -13.44, "lower_mark_eV": -13.7, "upper_mark_eV": -12.2}, "Rh 4d": {"electrons_per_atom": 8.5, "centre_eV": -2.18, "lower_mark_eV": -3.7, "upper_mark_eV": -0.7}, "Zn 3d": {"electrons_per_atom": 10.0, "centre_eV": -7.57, "lower_mark_eV": -7.9, "upper_mark_eV": -7.2}, "Ge 4s": {"electrons_per_atom": 1.7, "centre_eV": -8.42, "lower_mark_eV": -10.3, "upper_mark_eV": -3.5}, "Ge 4p": {"electrons_per_atom": 3.5, "centre_eV": -2.72, "lower_mark_eV": -6.7, "upper_mark_eV": -0.6}}, "states_at_the_fermi_level_per_eV_per_atom": 0.59, "mean_states_per_eV_per_atom_in_ranges_from_the_fermi_level": {"−1.5 to 0 eV": 0.51, "−0.3 to 0 eV": 0.48, "0 to 0.3 eV": 0.42, "0 to 1.5 eV": 0.32}, "shares_at_the_fermi_level_percent": {"Ge 4p": 41, "Rh 4d": 21, "Ba 5d": 21, "Ge 4s": 5, "Zn 3d": 1, "the rest": 11}, "states_at_the_fermi_level_per_eV_per_atom_of_its_element": {"Ba 5d": 0.61, "Rh 4d": 1.26, "Zn 3d": 0.017, "Ge 4s": 0.071, "Ge 4p": 0.61}}, "structure": {"cell": {"a": 4.513, "c": 10.453}, "sites": [["Ba", "2g", 0, 0.5, 0.2477], ["Rh", "1a", 0, 0, 0], ["Zn", "1b", 0.5, 0.5, 0], ["Zn", "2g", 0, 0.5, 0.6288], ["Ge", "1c", 0.5, 0.5, 0.5], ["Ge", "1d", 0, 0, 0.5], ["Ge", "2g", 0, 0.5, 0.8855]], "relaxed_in": "r²SCAN", "starting_structure": "a calculated one from the Alexandria database"}, "ground_state": {"method": "r²SCAN", "program": "our DFT code", "energy_above_hull_meV_per_atom": 102, "magnetic_order": "none"}, "notes_on_the_results": {"notes": ["Within 1.5 eV of the Fermi level the density of states, per eV and atom and averaged over about 0.1 eV, is highest (0.70) at −1.30 eV. Within 1.5 eV of the Fermi level it is lowest (0.20) at +1.25 eV."]}, "run_times": {"this_property": ["Our DFT code, r²SCAN single point with density of states, 2 runs (10 atoms, 256 k-points, 1,575-point k-mesh for the density of states): 36 to 58 s each on 16 vCPUs.", "Of these, the runs added for the analysis of the shells (methods run: r²SCAN) used 15 vCPU-minutes.", "Of these, the runs added for the analysis of the Fermi level (methods run: r²SCAN) used 9.6 vCPU-minutes.", "A calculation may also rest on runs that weren't added for it."]}}